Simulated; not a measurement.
{"formula": "LaNi5", "space_group": "P6/mmm", "property": "relaxed structure and ground state", "method": {"name": "revPBE+D3", "program": "dft", "in_general": "The crystal is relaxed with density functional theory in a plane-wave PAW code, using revPBE+D3, with spin. That is revPBE, a GGA functional, with the D3(BJ) correction for dispersion forces. DFT starts from a learned potential's guess (PET-MAD or PET-OMat) where that lies near the starting structure, and from the starting structure too where the guess goes far. A few collinear magnetic orders are tried wherever a moment survives, and the relaxation keeps the starting symmetry unless such an order lowers it. All this is at 0 K, for perfectly ordered crystals, without zero-point energy, spin–orbit coupling or a Hubbard U."}, "structure": {"cell": {"a": 4.912, "c": 3.932}, "sites": [["La", "1a", 0, 0, 0], ["Ni", "2c", "1/3", "2/3", 0], ["Ni", "3g", 0.5, 0, 0.5]], "relaxed_in": "revPBE+D3", "starting_structure": "a measured one from the Crystallography Open Database", "before_relaxation": {"space_group": "P6/mmm", "cell": {"a": 5.013, "c": 3.987}, "sites": [["La", "1a", 0, 0, 0], ["Ni", "2c", "1/3", "2/3", 0], ["Ni", "3g", 0.5, 0, 0.5]]}}, "values": {"volume_Å3_per_atom": 13.69, "density_g_per_cm3": 8.74, "formation_energy_eV_per_atom": -0.242, "band_gap_eV": 0.0, "magnetic_order": "ferromagnetic", "net_spin_moment_μB_per_formula_unit": 1.38, "largest_atomic_spin_moment_μB": 0.36}, "measured": ["Measured at an unlisted temperature: a = 5.013 Å and c = 3.987 Å (Kisi et al., Journal of Alloys and Compounds, 1992; COD 1000025). The relaxed volume is 5.3% smaller."], "notes_on_the_results": {"notes": ["Relaxed LaNi₅: space group P6/mmm, 6 atoms in the primitive cell, 13.69 Å³ per atom, 8.74 g/cm³", "Neighbours: La has 18 Ni (6 at 2.84 and 12 at 3.15 Å) and 2 La at 3.93 Å. Ni1 has 9 Ni (6 at 2.42 and 3 at 2.84 Å) and 3 La at 2.84 Å. Ni2 has 8 Ni (4 at 2.42 and 4 at 2.46 Å) and 4 La at 3.15 Å [icosahedron].", "Formation energy: −0.242 eV per atom, from double hcp La (space group P6_3/mmc) and ferromagnetic fcc Ni (space group Fm-3m).", "Magnetism: ferromagnetic, with a net moment of 1.38 μB per formula unit (μ₀M = 0.195 T). The moments within atomic spheres, whose radii are about 0.4 of each atom's shortest bond and so grow with it, are La −0.05, Ni1 0.27, Ni2 0.36 μB. DFT often gives a metal weak moments that the real one lacks, so these may not be real.", "This is the lowest state found from eight collinear starts. On the structure relaxed from parallel spins, rougher runs with fewer k-points give the states these energies in meV per Ni: parallel, 0; no moments, +7.7. With each relaxed and with the full k-points, the best other state lies 5.8 meV per Ni higher.", "Band gap (revPBE+D3): none, so it is a metal. The density of states at the Fermi level, averaged over about 0.1 eV, is 0.80 per eV per atom. Its spin polarisation is 41%, in favour of the minority spin."]}, "run_times": {"this_calculation": ["revPBE+D3 single point, 10 runs: from 4 s (6 atoms, 441 k-points, light settings) to 23 s (12 atoms, 245 k-points, spin-polarised, light settings) on 4 vCPUs, summing to 1.8 min.", "revPBE+D3 relaxation, 2 runs (6 atoms, 640 k-points): 14 s (7 steps) and 21 s (spin-polarised, 5 steps) on 4 vCPUs (AMD EPYC).", "revPBE+D3 single point, 2 runs (6 atoms, 441 k-points, spin-polarised, light settings): 19 to 65 s each on 4 vCPUs.", "revPBE+D3 single point (6 atoms, 441 k-points, spin-polarised, light settings): 20 s on 16 vCPUs (AMD EPYC).", "revPBE+D3 single point with band energies (6 atoms, 1,300 k-points, bands at 234 k-points, spin-polarised): 25 s on 4 vCPUs (AMD EPYC).", "s-dftd3, D3 dispersion energies at several volumes (6 atoms): 1 s on 4 vCPUs (Intel Xeon).", "Together these used 22 vCPU-minutes."]}}